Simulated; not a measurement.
{"material": "amorphous Bi₆₅Ta₂₂W₁₃ oxide", "family": "optical oxide films and glasses", "design": {"base": "Bi", "second": "Ta", "second_percent": 22, "third": "W", "third_percent": 13, "fourth": null, "fourth_percent": 0}, "nominal_atomic_percent": {"Bi": 22.3, "O": 65.69, "Ta": 7.55, "W": 4.46}, "method": "One cell of this glass, which learned potentials quenched from the melt and DFT then relaxed. One cell's values scatter about the glass's. Springs kept the hot anions from pairing. So fast a quench leaves more disorder than a real glass has, and the composition may really crystallise or unmix. VASP then calculated the cells in r²SCAN+rVV10 at one k-point, without spin. A cell counts as relaxed if no force is over 0.15 eV/Å. A learned potential proposes how the ions follow a strain or a field, and directions in which it slides are pinned. That can leave one cell's modulus a fifth too high. The moduli are Voigt's averages, an upper bound. Neighbours are counted within 1.32 times the cation's usual distance to its three nearest anions, and their means are over the cations. The mean bond length averages each kind of bond's median. The formation energy is from the elements' crystals and molecules, whose runs had their own cutoff and k-meshes, with no correction. The electrons' responses are plain r²SCAN's. ε∞ and the Born charges are from our DFT code, by perturbation theory on a 3×3×3 mesh, and the ions' part of κ from its r²SCAN+rVV10 forces at one k-point. For the charges and the ions' part, our DFT code first relaxed each cell's atoms and volume again, in r²SCAN+rVV10. ε∞, the other values and any relaxed structure shown are of the cells as VASP had relaxed them. The spectrum is VASP's, of independent electrons on a 2×2×2 mesh, with the empty bands raised by HSE06's shift. Tauc's line is fitted where α is 30,000 to 200,000 per cm, and no gap is given where it ends well below the cells' lowest transitions. The index is at 633 nm, from our DFT code's ε∞, with that spectrum's dispersion.", "check_against_measurements": {"summary": "Against measurements on dense films and bulk glasses of oxides and oxynitrides, this method's mean error, and its root-mean-square error in a change, were: density 1% low and 5% (45 cases); Young's modulus 18% low and 21% (29 cases); index 1% high and 3% (34 cases); dielectric constant κ 3% low and 37% (76 cases); Tauc gap 13% low and 23% (31 cases, and 1 with no value). Over amorphous materials of all sorts, they were 1% high and 2% for 50 bond lengths, and 1% high and 13% for 53 coordination numbers. No formation energy or thermal conductivity was compared. Those cases had ε∞, the Born charges and the forces from VASP, so the index and κ with our DFT code's haven't been compared with measurements.", "properties": {"density": {"bar": "met", "least_change_taken_as_resolved": "12%"}, "Young's modulus": {"bar": "missed, with an error in a change of 21% (23% among films), against a bar of 11% and 64% for predicting no change", "least_change_taken_as_resolved": "26%"}, "refractive index": {"bar": "missed, with an error in a change of 4.1% among films, against a bar of 3.5% and 19% for predicting no change", "least_change_taken_as_resolved": "7%"}, "dielectric constant κ": {"bar": "missed, with an error in a change of 37% (45% among films), against a bar of 15% and 90% for predicting no change", "least_change_taken_as_resolved": "57%"}, "Tauc gap": {"bar": "missed, with an error in a change of 23%, against a bar of 9% and 39% for predicting no change", "least_change_taken_as_resolved": "26%"}, "mean bond length": {"bar": "missed, with an error in a change of 2.7% among films, against a bar of 2% and 22% for predicting no change", "least_change_taken_as_resolved": "4%"}, "mean coordination number": {"bar": "missed, with an error in a change of 13% (15% among films), against a bar of 10% and 69% for predicting no change", "least_change_taken_as_resolved": "17%"}}}, "atoms_in_the_cell": {"Bi": 22, "O": 65, "Ta": 8, "W": 4}, "density_g_per_cm3": 8.246, "youngs_modulus_gpa": 55.962, "mean_coordination": 5.706, "mean_bond_length_angstrom": 2.218, "formation_energy_ev_per_atom": -1.988, "static_dielectric_constant": 31.675, "refractive_index": 2.273, "tauc_gap_ev": 3.833, "bulk_modulus_gpa": 47.191, "shear_modulus_gpa": 21.485, "electronic_dielectric_constant": 4.867, "hse06_gap_between_levels_at_gamma_ev": 3.869, "failures": [], "structure_from_the_learned_potential": {"cubic_cell_side_angstrom": 11.923, "positions_angstrom": {"Bi": [[6.898, 7.153, 3.273], [10.074, 10.983, 1.796], [8.533, 3.813, 11.331], [11.885, 6.477, 7.204], [6.8, 10.636, 11.111], [10.069, 8.403, 4.516], [9.796, 6.548, 0.855], [11.119, 1.818, 7.204], [5.341, 4.394, 8.45], [0.71, 0.14, 10.94], [8.592, 7.784, 9.088], [6.228, 6.854, 11.56], [3.558, 6.364, 2.786], [4.895, 10.414, 2.423], [2.699, 6.87, 10.04], [1.478, 3.5, 5.341], [2.064, 3.518, 1.242], [10.841, 2.324, 3.227], [1.557, 10.624, 5.981], [5.644, 3.501, 2.365], [7.447, 11.645, 7.846], [4.261, 1.03, 4.933]], "O": [[6.515, 3.015, 9.796], [11.13, 10.664, 11.845], [9.598, 6.1, 6.456], [10.67, 4.978, 9.717], [9.202, 3.155, 6.355], [11.593, 10.619, 9.338], [11.884, 8.266, 0.426], [11.663, 1.961, 5.135], [6.321, 1.678, 4.33], [3.645, 0.945, 2.721], [9.557, 0.203, 7.575], [2.179, 7.034, 7.057], [11.811, 7.286, 5.144], [10.939, 9.64, 3.112], [8.557, 9.776, 7.981], [7.351, 4.926, 7.751], [4.853, 6.531, 7.422], [2.815, 7.614, 0.217], [10.609, 6.772, 2.89], [3.544, 4.491, 6.409], [1.223, 5.434, 1.914], [11.872, 2.283, 9.508], [6.742, 3.245, 0.365], [1.855, 0.008, 4.416], [4.417, 9.988, 11.922], [8.016, 11.746, 9.89], [9.699, 8.384, 10.819], [10.689, 8.567, 8.521], [1.666, 10.014, 11.164], [1.203, 2.385, 2.858], [2.132, 5.9, 4.562], [5.242, 11.17, 4.501], [7.522, 4.935, 4.818], [8.002, 7.495, 1.497], [11.754, 4.498, 4.109], [0.714, 7.648, 9.872], [9.11, 4.562, 1.26], [3.184, 11.646, 6.915], [11.64, 3.5, 0.097], [6.972, 10.984, 2.45], [0.116, 11.698, 7.086], [3.59, 4.134, 2.831], [4.552, 6.794, 4.718], [9.019, 0.799, 3.391], [0.367, 4.439, 6.881], [5.329, 10.854, 9.537], [10.894, 9.689, 6.038], [5.84, 5.638, 2.24], [6.92, 8.477, 10.27], [1.921, 1.012, 0.622], [1.991, 10.492, 1.942], [4.356, 3.197, 0.53], [4.85, 1.756, 7.33], [5.33, 8.338, 2.543], [3.434, 8.746, 9.318], [7.873, 11.113, 5.487], [3.956, 2.362, 9.835], [1.523, 7.885, 2.73], [11.608, 0.428, 2.326], [2.704, 11.907, 9.627], [5.105, 5.607, 10.182], [1.644, 4.596, 10.252], [5.601, 0.768, 11.577], [7.992, 5.857, 10.923], [1.922, 2.16, 7.379]], "Ta": [[11.478, 9.017, 10.484], [10.498, 10.388, 7.71], [3.643, 10.295, 10.278], [1.606, 8.782, 1.083], [1.826, 0.434, 2.466], [7.372, 0.122, 4.017], [0.421, 6.149, 3.491], [3.285, 1.221, 8.142]], "W": [[0.017, 3.884, 10.313], [8.431, 4.748, 6.312], [5.319, 2.411, 11.082], [3.595, 6.248, 6.208]]}}, "structure_relaxed_by_dft": {"cubic_cell_side_angstrom": 11.634, "positions_angstrom": {"Bi": [[6.577, 7.34, 3.161], [9.538, 10.95, 1.634], [8.287, 3.466, 10.938], [0.064, 6.536, 6.993], [7.184, 10.111, 10.105], [9.577, 8.509, 4.628], [9.337, 6.291, 0.763], [10.955, 2.047, 7.268], [5.109, 4.245, 8.488], [0.993, 11.604, 10.519], [8.346, 6.864, 8.851], [5.879, 6.942, 11.345], [3.408, 6.133, 2.674], [4.683, 10.285, 1.747], [2.519, 6.644, 9.746], [1.628, 3.585, 5.251], [2.498, 3.129, 1.449], [10.604, 2.427, 3.445], [1.464, 10.4, 6.149], [6.159, 3.61, 2.437], [6.842, 0.31, 7.43], [4.125, 1.026, 4.656]], "O": [[6.347, 3.392, 10.042], [11.586, 9.948, 0.081], [9.282, 5.998, 6.178], [10.672, 5.049, 9.536], [9.141, 3.115, 5.841], [10.408, 10.604, 9.61], [11.533, 7.546, 0.08], [11.538, 1.839, 5.258], [6.359, 1.367, 4.513], [3.336, 1.043, 2.503], [9.211, 0.61, 7.335], [2.273, 7.151, 6.892], [11.546, 7.298, 4.974], [10.089, 9.359, 2.808], [8.063, 10.12, 8.074], [7.235, 4.573, 7.461], [4.977, 6.51, 7.264], [2.688, 7.372, 0.149], [10.18, 6.445, 2.789], [3.536, 4.501, 6.423], [1.345, 5.1, 2.075], [11.559, 2.229, 9.822], [7.194, 1.675, 0.242], [1.761, 11.537, 4.412], [5.287, 9.279, 11.289], [6.894, 0.903, 9.465], [9.254, 7.864, 10.556], [10.15, 8.519, 8.232], [2.484, 9.932, 11.209], [1.112, 2.332, 2.958], [2.127, 5.787, 4.552], [5.028, 10.845, 3.963], [7.209, 4.817, 4.452], [7.668, 7.519, 1.283], [11.421, 4.42, 4.204], [0.864, 8.309, 9.326], [7.968, 4.275, 1.224], [3.321, 11.478, 6.578], [10.839, 3.785, 0.484], [6.843, 10.552, 2.068], [0.154, 11.519, 7.511], [3.869, 3.944, 2.98], [4.555, 6.786, 4.569], [8.66, 0.563, 3.155], [0.499, 4.484, 6.84], [5.484, 10.495, 8.763], [10.571, 9.899, 5.919], [5.721, 5.677, 2.121], [6.735, 8.01, 9.576], [1.54, 0.989, 0.629], [1.883, 10.123, 2.031], [4.892, 2.787, 0.623], [4.968, 1.84, 7.086], [4.934, 8.217, 2.218], [3.654, 8.371, 9.154], [7.748, 10.097, 4.971], [4.164, 2.203, 9.577], [1.249, 7.676, 2.509], [11.198, 0.384, 2.446], [2.901, 11.423, 9.161], [4.492, 5.653, 10.038], [1.677, 4.41, 10.708], [4.824, 0.137, 11.164], [7.713, 5.637, 10.525], [1.951, 2.21, 7.435]], "Ta": [[10.922, 8.752, 10.165], [9.966, 10.467, 7.68], [4.001, 9.96, 9.965], [1.365, 8.576, 0.848], [1.52, 0.274, 2.517], [7.063, 11.36, 3.817], [0.298, 6.08, 3.378], [3.402, 1.256, 7.975]], "W": [[11.621, 3.887, 10.523], [8.194, 4.605, 5.935], [5.615, 1.746, 10.913], [3.672, 6.263, 6.101]]}}, "run_times": ["melt and quench on the learned potential PET-MAD-S 1.6, 6 runs (99 to 102 atoms): 8,668 to 11,839 s each on 4 vCPUs (AMD EPYC, Intel Xeon).", "r²SCAN response to a field in our DFT code, 8 runs (99 to 102 atoms): 39 to 61 s each on one H100.", "r²SCAN+rVV10 relaxation in our DFT code, 4 runs (99 to 102 atoms): 101 to 259 s each on 8 vCPUs (AMD EPYC, Intel Xeon).", "r²SCAN+rVV10 force constants in our DFT code, along moves proposed by the learned potential PET-MAD-S 1.6, 4 runs (99 to 102 atoms): 224 to 582 s each on 8 vCPUs (AMD EPYC, Intel Xeon)."]}